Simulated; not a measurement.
{"formula": "YTi2CoIr", "space_group": "I4mm", "property": "plasma frequency and Fermi velocity", "method": {"name": "r²SCAN", "program": "The DFT code and BoltzTraP2 26.3.1", "known_error": "In our tests on 28 metals, its plasma frequencies missed the measured ones by 13% in the median and were mostly too high, most of all in the magnets Fe and FeSn, at 1.7 and 2.6 times the measured."}, "notes": ["BoltzTraP2 interpolated the bands from 525 irreducible k-points. The sums over the Fermi surface are at 300 K, without spin–orbit coupling. The plasma frequency is Drude's, unscreened. All electrons are taken to have one mean free path λ, which isn't calculated. Correlations that make electrons heavier are left out.", "The remaining notes are on the crystal's structure and ground state.", "r²SCAN puts the magnetic metals Cr, Fe and Co too low in energy beside many of their compounds, so one that has been made can seem unstable, most of all where that element is among its competing phases."], "structure": {"cell": {"a": 4.188, "c": 10.197}, "sites": [["Y", "2a", 0, 0, 0], ["Ti", "4b", 0, 0.5, 0.2494], ["Co", "2a", 0, 0, 0.6286], ["Ir", "2a", 0, 0, 0.3952]], "relaxed_in": "r²SCAN", "starting_structure": "a calculated one from the Open Quantum Materials Database"}, "values": {"plasma_frequency_eV": 3.15, "rms_fermi_velocity_1e5_m_per_s": 3.2, "resistivity_times_mean_free_path_1e-16_ohm_m2": 16.7, "lowest_plasma_frequency_eV": 3.05, "highest_plasma_frequency_eV": 3.34, "resistivity_times_mean_free_path_along_best_axis_1e-16_ohm_m2": 14.4, "resistivity_times_mean_free_path_along_worst_axis_1e-16_ohm_m2": 18.2}, "ground_state": {"method": "r²SCAN", "program": "dft", "energy_above_hull_meV_per_atom": 94, "magnetic_order": "none"}, "notes_on_the_results": {"notes": ["The plasma frequency is 3.05 eV in the ab plane and 3.34 along c, with a root mean square of 3.15. On their own k-mesh, these sums have 0.66 states per eV and atom at the Fermi level.", "The resistivity times λ is 18.2 × 10⁻¹⁶ Ω m² in the ab plane and 14.4 along c, with a harmonic mean of 16.7."]}, "run_times": {"this_property": ["r²SCAN single point with band energies, 4 runs (5 atoms, 512 k-points): from 14 s (bands at 89 k-points) to 30 s (bands at 320 k-points) on 4 vCPUs (AMD EPYC), summing to 97 s.", "r²SCAN single point with band energies (5 atoms, 512 k-points, bands at 525 k-points): 12 s on 16 vCPUs (AMD EPYC).", "BoltzTraP2, band interpolation and Boltzmann transport, 3 runs (5 atoms, 4 bands): from 4 s (89 irreducible k-points) to 5 s (525 irreducible k-points) on 4 vCPUs (AMD EPYC), summing to 13 s.", "Together these used 11 vCPU-minutes."]}}